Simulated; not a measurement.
{"formula": "Cs5RbCl6", "space_group": "C2/m", "property": "orbital make-up of the electronic states", "method": {"name": "r²SCAN+rVV10, with Löwdin's projections of the states", "program": "our DFT code", "known_error": "In our tests on 61 crystals, our DFT code and VASP agreed within 0.05 eV on a centre and 1 point on a share nine times in ten, but another choice of orbitals often changes a share by 10 to 60% of itself, and typically moves a centre by 0.1 eV, or by 0.3 for an early metal's d and 0.7 for a metal's p."}, "notes": ["Our DFT code projects the states on free atoms' orbitals, made orthogonal by Löwdin's method, and our own script averages over energy, so counts and shares are approximate.", "A shell's centre is the mean energy of the middle 80% of its filled states, over all its element's atoms, and its marks are the means around their 10% and 90% points. Its count includes its share of the bonds, so a formally empty shell has one too.", "Energies are from the valence-band top, and states are counted down to −17 eV. A shell may have gaps between its marks, so its centre is a mean and needn't be a level. Weight in a distant band can pull a mark far out, and the centre too.", "The shares of the highest filled and the lowest empty state are means over any states that are degenerate with them. Those within 0.3 eV can differ, since a flatter band nearby can outweigh that state.", "The empty d shell of Cs isn't projected on, so the other atoms' shares take in part of that weight.", "These states are calculated without spin–orbit coupling, which would split Cs 5p and Rb 4p.", "The remaining notes are on the crystal's structure and ground state.", "The gap of a halide in r²SCAN+rVV10 is typically 25 to 35% too narrow, by our tests."], "caution": "Some of these results are doubtful; see the notes after them.", "values": {"filled_shells": {"Cs 5p": {"electrons_per_atom": 6.0, "centre_eV": -5.8, "lower_mark_eV": -6.0, "upper_mark_eV": -5.7}, "Rb 4p": {"electrons_per_atom": 6.0, "centre_eV": -8.28, "lower_mark_eV": -8.3, "upper_mark_eV": -8.3}, "Cl 3p": {"electrons_per_atom": 5.8, "centre_eV": -0.27, "lower_mark_eV": -0.6, "upper_mark_eV": -0.1}}, "shares_within_0.3_eV_of_the_valence_band_top_percent": {"Cl 3p": 96, "the rest": 4}, "shares_within_0.3_eV_of_the_conduction_band_bottom_percent": {"Cl 3p": 1, "the rest": 99}, "shares_of_the_highest_filled_state_percent": {"Cl 3p": 94, "the rest": 6}, "shares_of_the_lowest_empty_state_percent": {"the rest": 100}}, "structure": {"cell": {"a": 8.41, "b": 14.554, "c": 8.4, "beta": 109.49}, "sites": [["Cs", "2a", 0, 0, 0], ["Cs", "4g", 0, 0.3304, 0], ["Cs", "4h", 0, 0.1658, 0.5], ["Rb", "2d", 0, 0.5, 0.5], ["Cl", "4i", 0.2598, 0, 0.7464], ["Cl", "8j", 0.2423, 0.3385, 0.7432]], "relaxed_in": "r²SCAN+rVV10", "starting_structure": "a calculated one from the Alexandria database"}, "ground_state": {"method": "r²SCAN+rVV10", "program": "our DFT code", "energy_above_hull_meV_per_atom": 36, "magnetic_order": "none"}, "notes_on_the_results": {"notes": ["The highest energy at which Cs 5p holds most of the states is −5.61 eV, and the next band begins 4.85 eV above that. The highest energy at which Rb 4p holds most of the states is −8.26 eV, and the next band begins 2.10 eV above that.", "The rest of the states lies in shells that aren't named, such as most elements' outer s, or in no orbital, as between the atoms. At the conduction-band bottom it is so large that the named shells are a poor description. Most metals' empty p shells aren't projected on, so their neighbours' counts and shares take in part of that weight."]}, "run_times": {"this_property": ["Our DFT code, r²SCAN+rVV10 single point with density of states (12 atoms, 4×4×4 k-mesh, 448-point k-mesh for the density of states): 23 s on 16 vCPUs (AMD EPYC)."]}}